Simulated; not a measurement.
{"formula": "Sr6FeTi3O14", "space_group": "P4mm", "property": "relaxed structure and formation energy", "method": {"name": "r²SCAN+U (U = 2.5 eV on Fe and 1.4 eV on Ti)", "program": "dft", "known_error": "On oxides and halides with a U in our tests, it missed measured formation enthalpies by 0.03 eV per atom and volumes by 1% on average. Its competing phases and elements may have used any of our builds. Put on one zero, their energies agreed within 0.13 meV per atom in nine of ten, but about one magnetic run in fifty ended in another state."}, "notes": ["A learned potential took the relaxation's first steps, and DFT finished it. No distortion of lower symmetry was looked for, except any that an order of spins or orbitals brings, so the crystal may be unstable against one.", "The hull is built from a list of measured and predicted phases of these elements, in the same method. Most of those were relaxed by a learned potential and then loosely by DFT, which in a few left the potential's cell as it was.", "The energies of the metals with a U, and of O₂, F₂ and Cl₂, each have a shift that is fitted to measured formation enthalpies.", "The states at the Fermi level are averaged over about 0.1 eV.", "A label such as Sr1 counts that element's sites, in the structure's order.", "The formation energy is relative to fcc Sr (ferromagnetic in r²SCAN, unlike the real metal; the moments lower that metal by about 8 meV per Sr atom), Fe's fitted energy, Ti's fitted energy and O₂'s fitted energy.", "The relaxed crystal is itself among the listed phases, one from the Materials Project.", "r²SCAN+U can choose the wrong magnetic order, or give one to a crystal that really has none."], "caution": "Some of these results are doubtful; see the notes after them.", "values": {"formation_energy_eV_per_atom": -3.157, "energy_above_hull_meV_per_atom": 3, "band_gap_eV": 0.0, "states_at_fermi_level_per_eV_per_atom": 0.03, "unenhanced_sommerfeld_coefficient_mJ_per_K2_per_mol_of_atoms": 0.07, "density_g_per_cm3": 5.12, "volume_Å3_per_atom": 12.83, "magnetic_order": "ferromagnetic", "kind_of_order_is_decided_in_this_method": false, "net_moment_μB_per_formula_unit": 4.0, "dimensions_of_bonding": 3, "is_polar": true, "nearest_neighbours_Å": {"Fe–O": 1.91, "Ti–O": 1.95, "Sr–O": 2.47}, "neighbours": {"Sr1, Sr3, Sr4 and Sr6": "9 O at 2.47 to 2.77 Å", "Sr2 and Sr5": "12 O at 2.70 to 2.79 Å [SrO₁₂ cuboctahedron]", "Fe": "6 O (1 at 1.91, 1 at 1.92 and 4 at 1.95 Å) [FeO₆ octahedron]", "Ti1, Ti2 and Ti3": "6 O at 1.95 to 1.99 Å [TiO₆ octahedron]", "O1": "1 Fe at 1.91 Å and 5 Sr (1 at 2.47 and 4 at 2.77 Å)", "O2": "1 Fe at 1.92 Å, 1 Ti at 1.99 Å (Fe–O–Ti 180°) and 4 Sr at 2.76 Å", "O3, O5 and O6": "1 Ti at 1.95 to 1.96 Å and 5 Sr at 2.48 to 2.76 Å", "O4, O7, O8 and O10": "2 Ti at 1.95 to 1.99 Å (178 to 180° apart) and 4 Sr at 2.65 to 2.79 Å", "O9": "2 Fe at 1.95 Å (179° apart) and 4 Sr (2 at 2.60 and 2 at 2.70 Å)"}, "shortest_distances_of_other_pairs_Å": {"Sr–Fe": 3.24, "Sr–Ti": 3.27, "Sr–Sr": 3.6, "Fe–Fe": 3.9, "Ti–Ti": 3.9, "Fe–Ti": 3.91}, "lowest_mixture_of_other_formulas": [{"formula": "Sr4Ti3O10", "space_group": "I4/mmm", "share_of_atoms": 0.708, "formation_energy_eV_per_atom": -3.425, "structure_is_from": "the Materials Project"}, {"formula": "Sr2FeO4", "space_group": "I4/mmm", "share_of_atoms": 0.292, "formation_energy_eV_per_atom": -2.517, "structure_is_from": "the Materials Project"}], "energy_above_that_mixture_meV_per_atom": 3}, "structure": {"cell": {"a": 3.899, "c": 20.251}, "sites": [["Sr", "1a", 0, 0, 0], ["Sr", "1a", 0, 0, 0.1857], ["Sr", "1a", 0, 0, 0.3716], ["Sr", "1b", 0.5, 0.5, 0.5039], ["Sr", "1b", 0.5, 0.5, 0.6816], ["Sr", "1b", 0.5, 0.5, 0.8681], ["Fe", "1a", 0, 0, 0.588], ["Ti", "1a", 0, 0, 0.781], ["Ti", "1b", 0.5, 0.5, 0.0876], ["Ti", "1b", 0.5, 0.5, 0.284], ["O", "1a", 0, 0, 0.4934], ["O", "1a", 0, 0, 0.6827], ["O", "1a", 0, 0, 0.8773], ["O", "1b", 0.5, 0.5, 0.1856], ["O", "1b", 0.5, 0.5, 0.3803], ["O", "1b", 0.5, 0.5, 0.9908], ["O", "2c", 0.5, 0, 0.0888], ["O", "2c", 0.5, 0, 0.2825], ["O", "2c", 0.5, 0, 0.5891], ["O", "2c", 0.5, 0, 0.7798]], "relaxed_in": "r²SCAN+U (U = 2.5 eV on Fe and 1.4 eV on Ti)", "before_relaxation": {"source": "a calculated one from the Materials Project", "space_group": "P4mm", "cell": {"a": 3.937, "c": 20.437}, "sites": [["Sr", "1a", 0, 0, 0], ["Sr", "1a", 0, 0, 0.1846], ["Sr", "1a", 0, 0, 0.3695], ["Sr", "1b", 0.5, 0.5, 0.5023], ["Sr", "1b", 0.5, 0.5, 0.6815], ["Sr", "1b", 0.5, 0.5, 0.868], ["Fe", "1a", 0, 0, 0.5869], ["Ti", "1a", 0, 0, 0.7815], ["Ti", "1b", 0.5, 0.5, 0.0866], ["Ti", "1b", 0.5, 0.5, 0.2827], ["O", "1a", 0, 0, 0.491], ["O", "1a", 0, 0, 0.6833], ["O", "1a", 0, 0, 0.8775], ["O", "1b", 0.5, 0.5, 0.1843], ["O", "1b", 0.5, 0.5, 0.3786], ["O", "1b", 0.5, 0.5, 0.99], ["O", "2c", 0.5, 0, 0.0878], ["O", "2c", 0.5, 0, 0.281], ["O", "2c", 0.5, 0, 0.5882], ["O", "2c", 0.5, 0, 0.7804]]}}, "notes_on_the_results": {"notes": ["Through its 9 to 12 O, each Sr shares faces with 5 to 6 Sr, 0 to 4 Fe and 0 to 8 Ti, edges with 0 to 4 Sr, and corners with 8 to 12 Sr, 0 to 1 Fe and 0 to 1 Ti. Through its 6 O, Fe shares faces with 8 Sr, and corners with 1 Sr, 4 Fe (Fe–O–Fe 179°) and 1 Ti. Through its 6 O, Ti1 shares faces with 8 Sr, and corners with 1 Sr, 1 Fe and 4 Ti (Ti–O–Ti 179°). Through their 6 O, Ti2 and Ti3 each share faces with 8 Sr, and corners with 1 Sr and 5 Ti (Ti–O–Ti 178 to 180°).", "Another structure of this formula, one from the Materials Project in space group P4bm, lies 1 meV per atom below the crystal, which counts as a tie, and has nearly the same volume.", "The magnetic order is undecided, since the lowest states are too close to rank with confidence.", "The Fe ions lie on a symmetry axis and, by a rough count from the net moment, may have their d level partly filled, and no run started from a Jahn–Teller distortion that alternates from ion to ion. So r²SCAN+U could have missed a gap that needs such a distortion, or an order of the orbitals or charges.", "Occupations of the d shells' natural orbitals, out of 1 for each spin, with U = 2.5 eV on Fe and 1.4 eV on Ti: Fe, majority 1.00 × 3, 0.90, 0.84 and minority 0.33, 0.27, 0.16 × 2, 0.15; Ti1, 0.30, 0.29, 0.19 × 2, 0.18 in both spins; Ti2, 0.30, 0.29, 0.18 × 2, 0.17 in both spins; Ti3, 0.30, 0.29, 0.18 × 2, 0.17 in both spins.", "The electrons with a U may settle in several states, and this is the lowest that a search found in this cell.", "The crystal comes out as a metal with its U, which suits insulators: a U favours moments, and an order of charges or orbitals that would open a gap can be missed."]}, "run_times": {"relaxation_and_ground_state": ["The learned potential PET-OMat, first guess at the structure, which DFT may not use (24 atoms): 10 s on 4 vCPUs (AMD EPYC).", "r²SCAN+U single point, 5 runs (24 atoms, spin-polarised): from 15 s (25 k-points, light settings) to 47 s (32 k-points) on 4 vCPUs (AMD EPYC), summing to 2.7 min.", "r²SCAN+U single point, 14 runs (spin-polarised): from 15 s (24 atoms, 98 k-points, light settings) to 12 min (96 atoms, 128 k-points) on 16 vCPUs (AMD EPYC), summing to 25 min.", "r²SCAN+U search for the lowest filling of the orbitals, 2 runs (24 atoms, 16 k-points, spin-polarised, light settings): 25 to 27 s each on 4 vCPUs (AMD EPYC).", "r²SCAN+U relaxation, 2 runs (spin-polarised): 61 s (24 atoms, 128 k-points, 7 steps) and 6.3 min (96 atoms, 32 k-points, 5 steps) on 16 vCPUs (AMD EPYC).", "r²SCAN+U single point (24 atoms, 98 k-points, light settings): 73 s on 4 vCPUs (AMD EPYC).", "r²SCAN+U single point with band energies, 2 runs (24 atoms, 512 k-points, spin-polarised): 63 s (bands at 14 k-points) and 94 s (bands at 96 k-points) on 16 vCPUs (AMD EPYC).", "Together these used 9.7 vCPU-hours."]}}